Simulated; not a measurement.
{"series": "on bare Co(0001): a precursor of Si dissociates at its bond to H", "what_changes": "the rest of the precursor", "about": "These values are gathered from the members' own records, and the series may have further members that aren't given here. A pair of members is compared in the methods that have both. The methods disagree on it if two put it in opposite orders, each by more than any stated margin, and it's otherwise too close to tell if one is within that margin. Signs are counted likewise. A percentage is null where the mean size is within the margin. Agreement between methods doesn't show that they're right.", "quantities": [{"quantity": "the reaction energy, in eV", "methods_and_checks": ["Plane-wave PAW DFT on slabs in the DFT code, with no zero-point terms. A learned potential proposed the structures, r²SCAN+rVV10 converged them, and any other method is a single point on those. This sort of step missed our check against measurements. Against 10 barriers from the gas to the dissociation of H₂, CH₄ and NH₃ on elemental metals, derived from experiments, r²SCAN+rVV10 was off by 0.34 eV on average (55% of their mean size), and too low in 9. Of 24 differences over 0.3 eV between those cases, r²SCAN+rVV10 had the right sign in 24, and was off by 0.26 eV (35%) on average. Most of the references are for a rigid face, where ours relaxes. That of H₂ on Ru is on the way in from the gas, where ours is a later saddle. No precursor was checked. The methods' agreement is therefore also counted without them."], "members": [{"member": "SiHMe₃", "r²SCAN+rVV10": -1.63, "rev-vdW-DF2": -1.4, "RPBE": -0.21}, {"member": "SiH₄", "r²SCAN+rVV10": -2.32, "rev-vdW-DF2": -2.09, "RPBE": -1.26}], "agreement": {"margin": 0.03, "rev-vdW-DF2 against r²SCAN+rVV10": {"on_each_member's_sign": {"agree": 2, "disagree": 0}, "on_each_pair's_order": {"agree": 1, "disagree": 0}, "mean_difference": 0.23, "mean_absolute_difference_as_percent_of_the_mean_size": 11.6, "mean_absolute_difference_in_changes_between_members_as_percent_of_their_mean_size": 0.0}, "RPBE against r²SCAN+rVV10": {"on_each_member's_sign": {"agree": 2, "disagree": 0}, "on_each_pair's_order": {"agree": 1, "disagree": 0}, "mean_difference": 1.24, "mean_absolute_difference_as_percent_of_the_mean_size": 62.8, "mean_absolute_difference_in_changes_between_members_as_percent_of_their_mean_size": 52.2}}}]}